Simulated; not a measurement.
{"formula": "Ti3Ta", "space_group": "Pmm2", "property": "optical response and colour of a metal", "method": {"name": "r²SCAN", "program": "dft", "known_error": "In our tests on 21 metals, its reflectance near 633 nm missed the measured one by 4 percentage points in the median, but by 19 to 28 in copper, TiN and AuAl₂, and in an earlier test by 38 in VN."}, "notes": ["The spectrum is that of independent particles, without local fields or spin–orbit coupling. The free electrons' damping isn't calculated, but taken as 0.1 eV. The transitions between bands are smeared by 0.1 eV, and their lifetimes, which would smooth peaks and dips, are left out.", "A reflectance is a flat surface's at normal incidence, and the colour is that of its mirror reflection in daylight. They and ε are means over polarisations. The film is free-standing and has that mean ε, and the sunlight is AM1.5G. The sphere is far smaller than the wavelength, and a value for a range is a mean over photon energy. The dip is the lowest clear local minimum from 390 to 750 nm, and its place is only rough.", "These are the figures of the magnetic order that is given, and can change much with that order. The plasma energy and colour can be far off if the moments are false.", "The lowest plasmon is taken as the first energy at which ε₁ rises through zero with an ε₂ under 2, or under 5 if that zero is sharp. The strongest peak of energy loss can lie far higher. Over 8 eV ε₁ often grazes zero, so the plasmon can be many eV wide, and another zero could have counted. Its energy hasn't been tested against measurement."], "caution": "The crystal's structure or ground state is in some doubt; see the notes after the results.", "structure": {"cell": {"a": 2.793, "b": 4.736, "c": 5.314}, "sites": [["Ti", "1a", 0, 0, 0], ["Ti", "1b", 0, 0.5, 0.2749], ["Ti", "1c", 0.5, 0, 0.5073], ["Ta", "1d", 0.5, 0.5, 0.7774]], "relaxed_in": "r²SCAN", "starting_structure": "a calculated one from the Alexandria database"}, "values": {"unscreened_plasma_energy_of_free_electrons_eV": 4.0, "least_unscreened_plasma_energy_over_polarisations_eV": 3.4, "polarisation_of_plasmon_and_onset": "along c", "lowest_plasmon_eV": 9.33, "interband_onset_eV": null, "reflectance_percent": {"450 nm": 53, "550 nm": 56, "633 nm": 58, "650 nm": 57}, "permittivity_at_633_nm": {"ε1": 0.45, "ε2": 27}, "dip_in_reflectance": {"wavelength_nm": 420, "reflectance_percent": 52}, "interband_ε2": {"0.5 eV": 55, "0.75 eV": 45, "1 eV": 41, "1.25 eV": 30, "1.5 eV": 26, "2 eV": 26, "3 eV": 19, "5 eV": 10}, "colour_CIELAB": {"L*": 80, "a*": 1, "b*": 3, "C*": 3}, "sunlight_absorbed_by_an_opaque_piece_percent": 41, "daylight_through_a_10_nm_film_percent": 20, "width_of_hyperbolic_range_eV": 0.0, "absorption_of_a_small_sphere_in_water_um2_per_um3": {"400 to 700 nm": 12, "700 to 1350 nm": 4.7}, "mean_interband_ε2_from_800_to_2500_nm": 38}, "ground_state": {"method": "r²SCAN", "program": "dft", "energy_above_hull_meV_per_atom": 80, "magnetic_order": "ferrimagnetic", "kind_of_order_is_decided_in_this_method": false}, "notes_on_the_results": {"notes": ["The free electrons' plasma energy is 4.00 eV (4.1 along a, 3.4 along b and 4.5 along c). The plasmon is given for light polarised along c, where the crystal conducts best. That polarisation's ε₁ first rises through zero at 1.84 eV, but with an ε₂ of 21 that is too damped to count as a plasmon. The lowest zero that is sharp, or has little loss, is the plasmon at 9.33 eV.", "For light polarised along c, the ε₂ of the transitions between bands is already over 1 at 0.3 eV, the lowest energy that is looked at, so no onset is given. A clear window, in which it stays under 1 just above the plasmon, is looked for only where the plasmon lies under 5 eV.", "At 633 nm, by axis, ε is 5.4 + 26i along a, −4.6 + 34i along b and 0.64 + 21i along c. Depending on the polarisation, it reflects 55% along a, 64% along b and 54% along c, a contrast of 10 points.", "The absorption of a small sphere of it in water has no strong, clear peak between 0.5 and 5 eV, but rises to 50 μm² per μm³ by 5 eV. The sphere's plasmon needs ε₁ near −3.5 and a small ε₂.", "From 1.86 eV to 3.11 eV, ε₁ is negative for one polarisation and positive for another, and that is the widest of several such stretches. But to count as hyperbolic it has to be larger in size than ε₂ in both, and no such range is 0.05 eV wide. Within that stretch it comes nearest at 2.16 eV, where ε is 4.8 + 24i along a, −9.3 + 24i along b and 0.71 + 19i along c.", "The remaining notes are on the crystal's structure and ground state.", "The magnetic order is undecided, since the lowest states are too close to rank with confidence. DFT often gives a metal weak moments that the real one lacks, so this one's may not be real."]}, "run_times": {"this_property": ["r²SCAN single point with independent-particle optics (4 atoms, 2,880 k-points, 1,440-point k-mesh for the optics, 70 bands, k·p interpolation between the k-points, spin-polarised): 72 s on 16 vCPUs (Intel Xeon)."]}}